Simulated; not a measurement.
{"title": "The residual resistivity of RhAl (CsCl type) with Al on sites of Rh, 2.8 for each 100 of all its sites, which is 6% of its Rh sites", "composition, at.%": {"Rh": 47.2, "Al": 52.8}, "the perfect crystal": "RhAl (CsCl type), Pm-3m (221)", "series": ["The residual resistivity of RhAl (CsCl type) with Al on sites of Rh", "The residual resistivity of RhAl (CsCl type) with defects, about 3 for each 100 of all the crystal's sites", "The residual resistivity of aluminides with Al on sites of the other element, about 3 for each 100 of all the crystal's sites"], "method": "The Kubo–Greenwood formula, summed by our own script on the levels and velocities of plane-wave PAW DFT in VASP 6.6.1, in r²SCAN, PBEsol and LDA, all on structures that PBEsol relaxed at 400 eV on 2×2×2 k-points. Each method has one self-consistent run on each cell, on 8 other inequivalent k-points, at 400 eV, with a Gaussian smearing of 0.1 eV and the PBE PAW datasets Al and Rh. The runs have no spin, and no moments were tried. A periodic cell conducts perfectly by itself, so each one's conductivity, as a mean over directions, was summed with an added scattering rate η of 0.1 to 0.5 eV (a Lorentzian's half width), and fitted to 1/(ρ + aη) + cη. The result is the cells' mean ρ, and the extrapolation is our own. The atoms are at rest, so it leaves out phonons, as well as grain boundaries, surfaces, spin–orbit coupling and localisation beyond the cell.", "structures found by": "Three supercells of different shapes each had 106 Rh and 106 Al sites. In each, 6 random Rh atoms were replaced by Al. Each cell was shaken and relaxed on the learned potential PET-MAD, and PBEsol then relaxed its atoms and its cell. The disorder is frozen in, and wasn't annealed. We didn't calculate whether the crystal would hold so much, or would hold it in this form, so a real film may instead have other defects, clusters or a second phase.", "our tests": "We compared about 680 of our results with about 3 defects for each 100 sites, in PBEsol, with the dilute limit by another method and program, which they needn't match exactly. In hosts with ample carriers, about 530 defects with no spin gave a median of 0.99 times that limit, with four fifths between 0.78 and 1.22 times, and all between 0.3 and 2.5. Another 70 weak scatterers, whose limit is under 5 µΩ·cm, gave 0.8 to 2.3 times, and 34 that were run with spin 0.2 to 1.9. In semimetals and other hosts with few carriers, 46 gave 0.1 to 3.3 times. That leaves out the cases that we call unresolved and ten whose guests lay in another place, and no larger amount was compared. The functionals share these errors, so their spread is no bound on them.", "lab check": "This method narrowly passed its lab check on crystals. r²SCAN (or PBEsol, for three with moments) was off by a factor of 1.32 on average, where our limit for passing is 1.35, against the measured residual resistivities of 21 crystals with 2 to 26% of vacancies or solutes. It gave 0.6 to 1.3 times the measured value, but 3.5 times for one nitride whose perfect crystal is unstable. It put in the right order all ten pairs that differ only in amount, and whose measured values differ by over 20%. None had interstitials or exchanged atoms, and none was of NiAl, TiN, Ru, Mo, Rh or Ir.", "doubts": ["Some of these results are doubtful; see the notes after them."], "results": {"r²SCAN": {"the residual resistivity, in µΩ·cm": 51.6, "the same from each cell alone, µΩ·cm": [41.4, 43.8, 69.8], "the same from η of 0.2 to 0.6 eV, µΩ·cm": 59.6, "the same for the perfect crystal, which should give zero, µΩ·cm": 0.7, "states at the Fermi level, per eV and atom": 0.31, "the perfect crystal's states there": 0.23}, "PBEsol": {"the residual resistivity, in µΩ·cm": 50.1, "the same from each cell alone, µΩ·cm": [42.3, 44.0, 64.1], "the same from η of 0.2 to 0.6 eV, µΩ·cm": 56.9, "the same for the perfect crystal, which should give zero, µΩ·cm": 0.7, "states at the Fermi level, per eV and atom": 0.35, "the perfect crystal's states there": 0.25}, "LDA": {"the residual resistivity, in µΩ·cm": 49.2, "the same from each cell alone, µΩ·cm": [42.4, 43.4, 61.8], "the same from η of 0.2 to 0.6 eV, µΩ·cm": 55.5, "the same for the perfect crystal, which should give zero, µΩ·cm": 0.7, "states at the Fermi level, per eV and atom": 0.35, "the perfect crystal's states there": 0.25}}, "the methods' range, as % of their mean": 5, "the resistivity over the number of defects for each 100 of all the sites, µΩ·cm": {"r²SCAN": 18, "PBEsol": 18, "LDA": 17}, "the relaxed cells, in PBEsol": {"density, g/cm³": 7.86, "the perfect crystal's density, g/cm³": 8.22, "swelling over the perfect crystal with as many sites, % by volume (unsure by 0.5 points or more)": 1.2, "the largest principal strain of any cell against the perfect crystal, at equal volumes, % (unsure by up to 2 points)": 0.2, "rms move of the atoms from their sites, Å": 0.05, "shortest and typical distance from an atom of the first element to the nearest of the second, Å": {"Rh–Rh": [2.94, 2.97], "Rh–Al": [2.51, 2.56], "Al–Al": [2.61, 2.91]}}, "the first cell": {"vectors, Å": [[-0.002, -11.934, 5.966], [2.989, -5.969, -11.936], [14.914, 2.983, 2.977]], "atoms, Å": [["Al", 4.47, -10.49, -7.47], ["Al", 4.47, -16.41, -4.48], ["Al", 4.41, -13.46, -4.43], ["Al", 4.49, -13.41, -1.49], ["Al", 4.4, -10.46, -4.42], ["Al", 4.5, -10.46, -1.49], ["Al", 4.42, -10.4, 1.44], ["Al", 4.43, -10.4, 4.51], ["Al", 2.98, -8.96, -9.01], ["Al", 4.46, -7.37, -7.48], ["Al", 4.41, -7.4, -4.43], ["Al", 4.49, -7.47, -1.5], ["Al", 4.48, -7.46, 1.49], ["Al", 4.55, -7.52, 4.39], ["Al", 4.47, -4.49, -7.46], ["Al", 4.48, -4.48, -4.48], ["Al", 4.49, -4.47, -1.5], ["Al", 4.47, -4.47, 1.5], ["Al", 7.53, -10.43, -7.55], ["Al", 4.42, -13.46, 1.45], ["Al", 4.45, -1.52, -1.45], ["Al", 4.44, -1.53, 1.46], ["Al", 7.41, -16.37, -4.53], ["Al", 7.54, -13.49, -4.4], ["Al", 7.46, -13.42, -1.49], ["Al", 6.02, -12.0, -5.95], ["Al", 7.54, -10.45, -4.41], ["Al", 7.44, -10.45, -1.5], ["Al", 7.52, -10.41, 1.43], ["Al", 5.97, -11.92, 2.96], ["Al", 7.5, -10.41, 4.51], ["Al", 7.47, -7.45, -7.49], ["Al", 5.95, -8.93, -5.93], ["Al", 7.53, -7.4, -4.43], ["Al", 7.45, -7.46, -1.5], ["Al", 7.46, -7.47, 1.49], ["Al", 7.45, -7.46, 4.46], ["Al", 10.44, -13.42, -4.48], ["Al", 7.41, -4.45, -7.41], ["Al", 7.46, -4.48, -4.47], ["Al", 7.45, -4.47, -1.5], ["Al", 7.46, -4.48, 1.49], ["Al", 10.44, -10.45, -7.46], ["Al", 7.5, -13.47, 1.45], ["Al", 7.49, -1.52, -1.46], ["Al", 7.51, -1.53, 1.44], ["Al", 10.49, -7.51, -7.42], ["Al", 7.51, -10.4, 7.4], ["Al", 10.45, -13.44, -1.5], ["Al", 10.44, -10.44, -4.49], ["Al", 10.45, -10.44, -1.5], ["Al", 10.44, -10.45, 1.49], ["Al", 10.44, -10.44, 4.46], ["Al", 10.44, -7.46, -4.49], ["Al", 10.45, -7.45, -1.5], ["Al", 10.44, -7.47, 1.49], ["Al", 10.45, -7.45, 4.46], ["Al", 13.43, -13.41, -4.49], ["Al", 8.99, -5.93, -8.97], ["Al", 10.51, -4.44, -7.41], ["Al", 10.45, -4.48, -4.47], ["Al", 10.46, -4.47, -1.5], ["Al", 10.44, -4.49, 1.49], ["Al", 10.44, -4.48, 4.47], ["Al", 10.45, -1.49, -4.46], ["Al", 10.45, -1.49, -1.51], ["Al", 10.44, -1.49, 1.49], ["Al", 13.43, -7.46, -7.47], ["Al", 10.43, 1.49, 1.5], ["Al", 13.43, -13.43, -1.5], ["Al", 13.43, -10.45, -4.48], ["Al", 13.42, -10.45, -1.5], ["Al", 13.43, -10.45, 1.49], ["Al", 13.43, -10.44, 4.46], ["Al", 13.44, -7.46, -4.48], ["Al", 13.42, -7.46, -1.5], ["Al", 13.42, -7.46, 1.49], ["Al", 13.41, -7.47, 4.46], ["Al", 13.42, -7.46, 7.44], ["Al", 13.44, -4.48, -7.47], ["Al", 13.4, -4.53, -4.52], ["Al", 13.38, -4.53, -1.45], ["Al", 13.43, -4.47, 1.48], ["Al", 13.42, -4.48, 4.47], ["Al", 16.41, -10.44, -4.49], ["Al", 13.39, -1.44, -4.52], ["Al", 13.37, -1.44, -1.44], ["Al", 13.44, -1.49, 1.49], ["Al", 13.37, -1.55, 4.42], ["Al", 13.43, 1.49, 1.49], ["Al", 16.35, -4.42, -7.51], ["Al", 16.4, -13.43, -1.5], ["Al", 16.4, -10.44, -1.5], ["Al", 16.39, -10.45, 1.5], ["Al", 1.48, -13.42, 1.49], ["Al", 16.37, -7.5, -4.42], ["Al", 16.4, -7.46, -1.51], ["Al", 1.48, -10.44, -1.48], ["Al", 1.49, -10.45, 1.49], ["Al", 1.49, -10.44, 4.47], ["Al", 16.4, -4.48, -4.47], ["Al", 16.45, -4.53, -1.47], ["Al", 1.47, -7.45, -1.5], ["Al", 1.49, -7.45, 1.49], ["Al", 4.41, -13.46, -7.52], ["Al", 16.43, -1.47, -4.53], ["Al", 14.88, -2.96, -2.95], ["Al", 1.53, -4.43, -4.43], ["Al", 1.46, -4.47, -1.49], ["Al", 1.55, -4.54, 1.46], ["Al", 1.48, -1.49, -1.49], ["Al", 4.53, -7.41, -10.48], ["Rh", 17.89, -8.91, -5.99], ["Rh", 14.91, -8.94, 8.93], ["Rh", 2.98, -14.92, -5.97], ["Rh", 2.97, -14.92, -2.98], ["Rh", 3.0, -11.95, -5.96], ["Rh", 2.96, -11.94, -2.96], ["Rh", 2.97, -11.94, -0.01], ["Rh", 3.03, -11.93, 2.98], ["Rh", 3.03, -8.95, -5.99], ["Rh", 2.98, -8.95, -2.95], ["Rh", 2.97, -8.94, -0.01], ["Rh", 2.97, -8.95, 2.97], ["Rh", 2.96, -6.0, -8.97], ["Rh", 2.94, -5.95, -5.96], ["Rh", 2.98, -5.95, -2.97], ["Rh", 2.99, -5.98, -0.02], ["Rh", 3.0, -5.99, 3.02], ["Rh", 2.98, -2.99, -5.98], ["Rh", 2.98, -2.97, -2.97], ["Rh", 2.97, -3.01, -0.02], ["Rh", 2.98, 0.02, -0.02], ["Rh", 5.95, -14.8, -5.98], ["Rh", 5.96, -14.92, -2.98], ["Rh", 5.97, -11.95, -3.04], ["Rh", 5.97, -11.93, 0.06], ["Rh", 5.92, -8.95, -8.93], ["Rh", 5.97, -8.95, -3.06], ["Rh", 5.97, -8.95, -0.01], ["Rh", 5.98, -9.04, 2.96], ["Rh", 5.98, -8.95, 5.96], ["Rh", 6.01, -5.95, -8.96], ["Rh", 5.98, -6.02, -5.95], ["Rh", 5.98, -5.97, -2.98], ["Rh", 5.97, -5.97, -0.01], ["Rh", 5.99, -5.98, 2.96], ["Rh", 5.96, -2.98, -5.96], ["Rh", 5.96, -2.93, -2.99], ["Rh", 5.97, -2.99, 0.0], ["Rh", 5.99, -2.92, 2.96], ["Rh", 5.97, 0.01, 0.0], ["Rh", 8.97, -15.01, -2.97], ["Rh", 8.9, -11.95, -5.98], ["Rh", 8.97, -11.94, -2.97], ["Rh", 8.96, -11.94, -0.01], ["Rh", 8.91, -11.94, 2.97], ["Rh", 8.91, -8.95, -5.97], ["Rh", 8.97, -8.93, -2.98], ["Rh", 8.96, -8.94, -0.02], ["Rh", 8.96, -8.95, 2.98], ["Rh", 8.97, -8.92, 5.96], ["Rh", 8.96, -5.96, -6.02], ["Rh", 8.97, -5.95, -2.97], ["Rh", 8.95, -5.97, 0.0], ["Rh", 8.95, -5.97, 2.98], ["Rh", 8.97, -2.99, -5.97], ["Rh", 8.96, -2.99, -2.99], ["Rh", 8.97, -3.01, -0.01], ["Rh", 8.96, -2.99, 2.98], ["Rh", 8.97, 0.0, -0.01], ["Rh", 11.95, -14.91, -2.99], ["Rh", 11.94, -11.93, -5.98], ["Rh", 11.93, -11.94, -2.99], ["Rh", 11.92, -11.92, -0.02], ["Rh", 11.93, -11.93, 2.98], ["Rh", 11.95, -8.97, -5.96], ["Rh", 11.93, -8.95, -2.99], ["Rh", 11.93, -8.95, -0.01], ["Rh", 11.94, -8.95, 2.97], ["Rh", 11.93, -8.95, 5.95], ["Rh", 11.89, -5.97, -8.95], ["Rh", 11.93, -5.99, -5.98], ["Rh", 11.93, -5.98, -2.99], ["Rh", 11.92, -5.98, 0.01], ["Rh", 11.93, -5.97, 2.98], ["Rh", 11.94, -5.97, 5.96], ["Rh", 11.95, -2.98, -5.96], ["Rh", 12.0, -2.98, -2.99], ["Rh", 11.93, -2.98, 0.0], ["Rh", 11.92, -3.0, 2.96], ["Rh", 11.92, 0.01, 0.01], ["Rh", 11.93, 0.0, 2.97], ["Rh", 14.91, -14.91, -3.02], ["Rh", 14.91, -11.94, -2.99], ["Rh", 14.91, -11.93, -0.02], ["Rh", 14.92, -11.99, 2.98], ["Rh", 14.91, -8.96, -5.97], ["Rh", 14.89, -8.97, -2.98], ["Rh", 14.91, -8.95, 0.0], ["Rh", 14.91, -8.95, 2.98], ["Rh", 14.9, -8.96, 5.95], ["Rh", 14.97, -5.98, -5.98], ["Rh", 14.9, -5.94, -2.98], ["Rh", 14.91, -5.98, 0.0], ["Rh", 14.91, -5.96, 2.98], ["Rh", 14.9, -5.99, 5.94], ["Rh", 14.9, -2.98, -5.94], ["Rh", 14.91, -2.98, -0.07], ["Rh", 14.91, -2.99, 2.97], ["Rh", 14.91, 0.01, 0.0], ["Rh", 14.92, 0.0, 3.05]]}, "notes_on_the_results": {"doubts": ["In r²SCAN the cells differ so much that the value is over 15% unsure."]}, "run_times": ["relaxations with the learned potential PET-MAD, and not DFT, 4 runs (212 atoms): 19 to 36 s each on 4 vCPUs (AMD EPYC, Intel Xeon).", "PBEsol relaxation, in VASP, 4 runs (212 atoms): 643 to 1,278 s each on 32 vCPUs (AMD EPYC).", "r²SCAN single point with optical matrix elements, in VASP, 6 runs (212 atoms): 1,139 to 2,599 s each on 32 vCPUs (AMD EPYC, Intel Xeon).", "PBEsol single point with optical matrix elements, in VASP, 6 runs (212 atoms): 793 to 2,042 s each on 32 vCPUs (AMD EPYC, Intel Xeon).", "LDA single point with optical matrix elements, in VASP, 6 runs (212 atoms): 850 to 1,821 s each on 32 vCPUs (AMD EPYC, Intel Xeon)."]}